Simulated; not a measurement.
{"formula": "Sc2Pt3Si5", "space_group": "Cmc2_1", "property": "plasma frequency and Fermi velocity", "method": {"name": "r²SCAN", "program": "The DFT code and BoltzTraP2 26.3.1", "known_error": "In our tests on 28 metals, its plasma frequencies missed the measured ones by 13% in the median and were mostly too high, most of all in the magnets Fe and FeSn, at 1.7 and 2.6 times the measured."}, "notes": ["BoltzTraP2 interpolated the bands from 2099 irreducible k-points. The sums over the Fermi surface are at 300 K, without spin–orbit coupling. The plasma frequency is Drude's, unscreened. All electrons are taken to have one mean free path λ, which isn't calculated. Correlations that make electrons heavier are left out."], "values": {"plasma_frequency_eV": 1.66, "rms_fermi_velocity_1e5_m_per_s": 3.19, "resistivity_times_mean_free_path_1e-16_ohm_m2": 62.2, "lowest_plasma_frequency_eV": 1.12, "highest_plasma_frequency_eV": 1.88, "resistivity_times_mean_free_path_along_best_axis_1e-16_ohm_m2": 47.9, "resistivity_times_mean_free_path_along_worst_axis_1e-16_ohm_m2": 124}, "structure": {"cell": {"a": 4.09, "b": 23.018, "c": 6.702}, "sites": [["Sc", "4a", 0, 0.0198, 0], ["Sc", "4a", 0, 0.3256, -0.0045], ["Pt", "4a", 0, 0.1061, 0.7323], ["Pt", "4a", 0, 0.2768, 0.5453], ["Pt", "4a", 0, 0.4446, 0.777], ["Si", "4a", 0, 0.1025, 0.3634], ["Si", "4a", 0, 0.2053, 0.8242], ["Si", "4a", 0, 0.2126, 0.2438], ["Si", "4a", 0, 0.3829, 0.4697], ["Si", "4a", 0, 0.4523, 0.1572]], "relaxed_in": "r²SCAN", "starting_structure": "a calculated one from the Alexandria database"}, "ground_state": {"method": "r²SCAN", "program": "dft", "energy_above_hull_meV_per_atom": 46, "magnetic_order": "none"}, "notes_on_the_results": {"notes": ["The plasma frequency is 1.88 eV along c, 1.88 along a and 1.12 along b, with a root mean square of 1.66. On their own k-mesh, these sums have 0.16 states per eV and atom at the Fermi level.", "The resistivity times λ is 47.9 × 10⁻¹⁶ Ω m² along a, 51.9 along c and 124 along b, with a harmonic mean of 62.2."]}, "run_times": {"this_property": ["r²SCAN single point with band energies, 11 runs (20 atoms, 144 k-points): from 27 s (bands at 62 k-points) to 1.8 min (bands at 700 k-points) on 16 vCPUs (AMD EPYC), summing to 12 min.", "BoltzTraP2, band interpolation and Boltzmann transport, 5 runs (20 atoms, 9 bands): from 2 s (62 irreducible k-points) to 24 s (2,099 irreducible k-points) on 4 vCPUs (AMD EPYC), summing to 38 s.", "Together these used 3.3 vCPU-hours."]}}